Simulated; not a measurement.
{"formula": "Ca2Ti3O8", "space_group": "C2/m", "property": "point defect", "of": {"defect": "Cl on O's site", "site": ["O", "4i", 0.3965, 0, 0.548]}, "method": {"name": "HSE06 supercell at one k-point, with the atoms held where r²SCAN left them after a search in PBEsol, and corrected for its size", "program": "VASP 6.6.1, with our DFT code for the band gap and the permittivities, and pydefect 0.10.1 for the correction", "known_error": "Twenty donors' levels were 0.13 eV from measured ones on average, but the eight deeper than 0.1 eV were 0.3 off and the worst 1.2."}, "notes": ["Charges from +1 to −1 were calculated, in a supercell of 78 atoms whose images lie 10.1 Å apart. There, at one mean-value k-point, away from Γ, VASP relaxed twelve defect structures with PBEsol, and then, with r²SCAN, the best at each charge that the defect held. A relaxation stops, often at its first step in the second functional, once it is predicted to gain under 4 meV more in the first or 8 meV in the second, and that gain is counted. One that runs out of steps may have up to 50 meV left. The size correction (after Kumagai and Oba) uses a static permittivity of 11 to 65 by axis. Of three sites it is on the one that is lowest at a charge of +1, by 0.28 and 0.53 eV in PBEsol. Its other charges were started only there, and on another site its levels may differ.", "Only the nearest neighbours are listed, so longer bonds may be left out.", "In such a compound of Ti, HSE06's gap may be too wide as well as too narrow, and the levels' depths err with it.", "The remaining notes are on the crystal's structure and ground state.", "In a wide-gap oxide of Ti, V, Nb, Ta, Mo or W, the gap in r²SCAN is typically 0 to 15% below the measured edge of absorption, by our tests."], "caution": "Some of these results are doubtful; see the notes after them.", "values": {"host_band_gap_eV": 4.42, "stable_charges": null, "transition_levels": [{"charges": "+1/0", "above_valence_band_eV": null, "below_conduction_band_eV": null}]}, "structure": {"cell": {"a": 11.134, "b": 6.07, "c": 5.05, "beta": 110.51}, "sites": [["Ca", "4i", 0.2747, 0, 0.8382], ["Ti", "2a", 0, 0, 0], ["Ti", "4h", 0, 0.2662, 0.5], ["O", "4i", 0.0994, 0, 0.4054], ["O", "4i", 0.3965, 0, 0.548], ["O", "8j", 0.1037, 0.2201, 0.8933]], "relaxed_in": "r²SCAN", "starting_structure": "a calculated one from the Materials Project"}, "ground_state": {"method": "r²SCAN", "program": "our DFT code", "energy_above_hull_meV_per_atom": 9, "magnetic_order": "none"}, "notes_on_the_results": {"notes": ["VASP then ran HSE06 on two of the defect's structures and on the perfect cell, with the atoms held. Those are the states that were stable in r²SCAN or might become so, and the hybrid hasn't tested any other charge. The valence-band top is the perfect cell's highest level, moved by r²SCAN's step from its k-point to the true top, and the gap of 4.4 eV is HSE06's by our DFT code.", "The study in r²SCAN has these doubts. An electron traps itself beside it by 0.57 eV, and in the perfect crystal by 0.53 eV, so the defect hardly binds it, and the energy and levels at a charge of 0 aren't counted. The hybrid ran only on its structures, so a level beside a charge of 0 isn't settled here either.", "As the Fermi level rises through the gap, the defect's charge seems to go from +1 to 0. (+1/0) isn't settled, and came out 3.98 eV above the valence-band top and 0.44 eV below the conduction-band bottom. No negative state was found to be stable in the gap (but no starting structure put a second electron into the first one's distortion).", "Counting from the valence-band top, the study from r²SCAN's energies, in the same gap, has (+1/0) at 3.85 eV. That study's energy at a charge of 0 isn't plain r²SCAN's, whose self-interaction tends to spread a carrier. The trapped electron's energy is taken from its orbital, as calculated in the same structure without that carrier. Not all of that study's levels are settled.", "At a charge of +1, it has 2 Ti at 2.49 Å, 2 Ca at 2.61 to 3.12 Å and 4 O at 2.72 to 2.91 Å, where O had 2 Ti at 1.90 Å, 1 Ca at 2.32 Å and 3 O at 2.52 to 2.80 Å, and lies 0.5 Å off the site. At a charge of 0, with one unpaired electron and 70% of the atoms' spin on one Ti, it has 2 Ti at 2.48 Å, 2 Ca at 2.61 to 3.12 Å and 4 O at 2.73 to 2.92 Å, where O had 2 Ti at 1.90 Å, 1 Ca at 2.32 Å and 3 O at 2.52 to 2.80 Å, and lies 0.5 Å off the site.", "With self-interaction taken out, the study in r²SCAN traps an electron 0.57 eV from the conduction-band bottom, at a charge of 0. Methods can differ by half an eV or more on such a carrier, even on one structure.", "At a charge of −1 the extra electrons spread widely from each of the search's usual starting structures that settled in PBEsol, whose conduction band lies too low. So four distorted starting structures were relaxed again at a k-point where that band lies 0.12 eV higher. None gave a settled structure with those electrons localised in the gap. A DX centre isn't ruled out."]}, "run_times": {"this_property": ["Our DFT code, r²SCAN single point (13 atoms, 60 k-points): 7 s on 4 vCPUs (Intel Xeon 6975P-C).", "Our DFT code, HSE06 single point with band energies (13 atoms, 32 k-points, bands at 7 k-points): 51 s on 16 vCPUs (AMD EPYC).", "Our DFT code, r²SCAN single point with band energies (13 atoms, 135 k-points, bands at 4 k-points): 11 s on 4 vCPUs (AMD EPYC).", "Our DFT code, r²SCAN DFPT Γ-point phonons, permittivity and Born charges with their ground state (13 atoms, 60 k-points, further k-points of its own for the field's response): 38 s on 4 vCPUs (AMD EPYC 9R45).", "pydefect, finite-size charge corrections, 15 runs: 2 to 3 s each on 4 vCPUs (AMD EPYC), summing to 36 s.", "Its runs, timed or not, include those on the perfect crystal, and the semilocal search for the defect's structures."]}}